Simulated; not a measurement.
{"formula": "Ba2SrB6O12", "space_group": "R-3c", "property": "band gap under pressure", "method": {"name": "r²SCAN, from cells of slightly less and more volume with the shape and atoms relaxed, at 0 K", "program": "dft", "known_error": "In our tests of r²SCAN on nine mostly stiff crystals without moments, the gap's dE/d ln V was on average 1.0 eV from the measured one and its dE/dP 7 meV per GPa, though a soft crystal's error per GPa can be many times that."}, "notes": ["The remaining notes are on the crystal's structure and ground state.", "The gap in r²SCAN is typically 20 to 30% too narrow, by our tests."], "values": {"gap_slope_with_pressure_meV_per_GPa": 95.0, "gap_slope_with_log_volume_eV": -3.91, "least_direct_gap_slope_with_log_volume_eV": -4.29, "hydrostatic_bulk_modulus_GPa": 41.2}, "structure": {"cell": {"a": 7.206, "c": 37.129}, "sites": [["Ba", "12c", 0, 0, 0.148], ["Sr", "6a", 0, 0, 0.25], ["B", "36f", 0.0398, 0.2146, 0.4599], ["O", "36f", 0.0063, 0.2612, 0.7954], ["O", "36f", 0.0381, 0.2077, 0.5412]], "relaxed_in": "r²SCAN", "starting_structure": "a guess, made by putting other elements into another crystal's structure, and relaxing or resizing it with learned potentials"}, "ground_state": {"method": "r²SCAN", "program": "dft", "energy_above_hull_meV_per_atom": 2, "band_gap_eV": 5.37, "magnetic_order": "none"}, "notes_on_the_results": {"notes": ["With 2% less and more volume (steps of 0.02 in ln V), and the shape and atoms relaxed, the pressure changes by +0.85 and −0.79 GPa, which is a bulk modulus of 41.2 GPa. Each 1% of volume changes a by 0.11% and c by 0.77%.", "The r²SCAN gap changes by +79 meV when squeezed and by −77 meV when stretched, so dE/d ln V is −3.91 eV and dE/dP is 95.0 meV per GPa.", "The least direct gap changes by +88 meV when squeezed and by −84 meV when stretched, so its dE/d ln V is −4.29 eV and its dE/dP is 104.2 meV per GPa."]}, "run_times": {"this_property": ["r²SCAN relaxation in a fixed cell, 5 runs (42 atoms, 75 k-points): from 14 s (3 steps) to 27 s (6 steps) on 16 vCPUs (AMD EPYC), summing to 1.7 min.", "r²SCAN single point with band energies, 3 runs (42 atoms, 25 k-points, bands at 10 k-points): 7 to 9 s each on 16 vCPUs (AMD EPYC), summing to 24 s.", "Together these used 34 vCPU-minutes."]}}